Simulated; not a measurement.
{"formula": "Zr2MnGe2", "space_group": "C2/m", "property": "plasma frequency and Fermi velocity", "method": {"name": "r²SCAN", "program": "The DFT code and BoltzTraP2 26.3.1", "known_error": "In our tests on 28 metals, its plasma frequencies missed the measured ones by 13% in the median and were mostly too high, most of all in the magnets Fe and FeSn, at 1.7 and 2.6 times the measured."}, "notes": ["BoltzTraP2 interpolated the bands from 1301 irreducible k-points. The sums over the Fermi surface are at 300 K, without spin–orbit coupling. The plasma frequency is Drude's, unscreened. All electrons are taken to have one mean free path λ, which isn't calculated. Correlations that make electrons heavier are left out.", "These are the figures of the magnetic order that is given, and can change much with that order.", "The remaining notes are on the crystal's structure and ground state.", "r²SCAN can give a metal moments that are too large, or that the real one lacks, and can choose the wrong order."], "values": {"plasma_frequency_eV": 1.77, "rms_fermi_velocity_1e5_m_per_s": 2.08, "resistivity_times_mean_free_path_1e-16_ohm_m2": 36.2, "lowest_plasma_frequency_eV": 1.66, "highest_plasma_frequency_eV": 1.89, "resistivity_times_mean_free_path_along_best_axis_1e-16_ohm_m2": 31.2, "resistivity_times_mean_free_path_along_worst_axis_1e-16_ohm_m2": 42.4}, "structure": {"cell": {"a": 10.596, "b": 3.887, "c": 9.803, "beta": 118.11}, "sites": [["Zr", "4i", 0.0129, 0, 0.1789], ["Zr", "4i", 0.1924, 0, 0.6075], ["Mn", "4i", 0.2881, 0, 0.1377], ["Ge", "4i", 0.3642, 0, 0.933], ["Ge", "4i", 0.4746, 0, 0.6154]], "relaxed_in": "r²SCAN", "starting_structure": "a calculated one from the Alexandria database"}, "ground_state": {"method": "r²SCAN", "program": "dft", "energy_above_hull_meV_per_atom": 67, "magnetic_order": "antiferromagnetic"}, "notes_on_the_results": {"notes": ["The plasma frequency is 1.89 eV at 3° from [101], 1.77 along b and 1.66 at 8° from [10−1], with a root mean square of 1.77. On their own k-mesh, these sums have 0.50 states per eV and atom at the Fermi level.", "The resistivity times λ is 31.2 × 10⁻¹⁶ Ω m² at 17° from the normal to the bc plane, 36.7 along b and 42.4 at 17° from c, with a harmonic mean of 36.2."]}, "run_times": {"this_property": ["r²SCAN single point with band energies, 9 runs (20 atoms, 320 k-points, spin-polarised): from 66 s (bands at 69 k-points) to 3.0 min (bands at 320 k-points) on 16 vCPUs (AMD EPYC), summing to 19 min.", "BoltzTraP2, band interpolation and Boltzmann transport, 4 runs (20 atoms, 16 bands): from 4 s (69 irreducible k-points) to 12 s (1,301 irreducible k-points) on 4 vCPUs (AMD EPYC), summing to 26 s.", "Together these used 5.1 vCPU-hours."]}}